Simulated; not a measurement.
{"formula": "TiNb", "space_group": "P4/nmm", "property": "orbital make-up of the electronic states", "method": {"name": "r²SCAN, with Löwdin's projections of the states", "program": "our DFT code", "known_error": "In our tests on 61 crystals, our DFT code and VASP agreed within 0.05 eV on a centre and 1 point on a share nine times in ten, but another choice of orbitals often changes a share by 10 to 60% of itself, and typically moves a centre by 0.1 eV, or by 0.3 for an early metal's d and 0.7 for a metal's p."}, "notes": ["Our DFT code projects the states on free atoms' orbitals, made orthogonal by Löwdin's method, and our own script averages over energy, so counts and shares are approximate.", "A shell's centre is the mean energy of the middle 80% of its filled states, over all its element's atoms, and its marks are the means around their 10% and 90% points. Its count includes its share of the bonds, so a formally empty shell has one too.", "Energies are from the Fermi level, and states are counted down to −17 eV. A shell may have gaps between its marks, so its centre is a mean and needn't be a level. Weight in a distant band can pull a mark far out, and the centre too.", "Densities of states are of both spins, and are converged to about 5%, except beside narrow peaks and in dips. Those at the Fermi level are averaged over about 0.1 eV, so beside a steep edge they take in its tail.", "The rest of the states lies in shells that aren't named, such as most elements' outer s, or in no orbital, as between the atoms. Most metals' empty p shells aren't projected on, so their neighbours' counts and shares take in part of that weight.", "The remaining notes are on the crystal's structure and ground state.", "r²SCAN can give a metal moments that are too large, or that the real one lacks, and can choose the wrong order."], "caution": "The crystal's structure or ground state is in some doubt; see the notes after the results.", "values": {"filled_shells": {"Ti 3d": {"electrons_per_atom": 2.8, "centre_eV": -1.13, "lower_mark_eV": -2.7, "upper_mark_eV": -0.2}, "Nb 4d": {"electrons_per_atom": 4.4, "centre_eV": -1.66, "lower_mark_eV": -3.1, "upper_mark_eV": -0.4}}, "states_at_the_fermi_level_per_eV_per_atom": 1.31, "mean_states_per_eV_per_atom_in_ranges_from_the_fermi_level": {"−1.5 to 0 eV": 1.5, "−0.3 to 0 eV": 1.38, "0 to 0.3 eV": 1.35, "0 to 1.5 eV": 0.94}, "shares_at_the_fermi_level_percent": {"Ti 3d": 47, "Nb 4d": 38, "the rest": 14}, "states_at_the_fermi_level_per_eV_per_atom_of_its_element": {"Ti 3d": 1.25, "Nb 4d": 1.01}}, "structure": {"origin_choice": 2, "cell": {"a": 3.308, "c": 6.484}, "sites": [["Ti", "2c", 0.25, 0.25, 0.1308], ["Nb", "2c", 0.25, 0.25, 0.6206]], "relaxed_in": "r²SCAN", "starting_structure": "a calculated one from the Open Quantum Materials Database"}, "ground_state": {"method": "r²SCAN", "program": "our DFT code", "energy_above_hull_meV_per_atom": 45, "magnetic_order": "antiferromagnetic"}, "notes_on_the_results": {"notes": ["Within 1.5 eV of the Fermi level the density of states, per eV and atom and averaged over about 0.1 eV, is highest (1.91) at −1.20 eV. It stays above half of that from −1.43 to +0.93 eV. Within 1.5 eV of the Fermi level it is lowest (0.40) at +1.25 eV.", "The remaining notes are on the crystal's structure and ground state.", "Another structure of this formula, one from OQMD in space group P2_1/m, lies 5 meV per atom below the crystal.", "In its magnetic order, a distortion strains the crystal by up to 1.6%, which is averaged out in the structure that is given."]}, "run_times": {"this_property": ["Our DFT code, r²SCAN single point with density of states (8 atoms, 384 k-points, 1,960-point k-mesh for the density of states, spin-polarised): 53 s on 16 vCPUs (Intel Xeon)."]}}